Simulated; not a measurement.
{"step": "SiCl3F* → SiCl3* + F*", "face": "C54-TiSi₂(131)", "about": "Part of a network of reactions for the thermal atomic layer deposition of TiSi2 on itself. The slab was cut from the crystal at rev-vdW-DF2's lattice (a = 4.805, b = 8.267, c = 8.541 Å), and is 7.5 Å thick, with its lowest 50% of atoms held and Si and Ti outermost. In rev-vdW-DF2 its surface energy is 10% above that of the lowest face that was tried, (111), at chemical potentials midway between those of the film's equilibria with its two neighbouring solids. In rev-vdW-DF2's tests of this slab with Cl, CO and an adatom, a finer k-mesh than the energies' moved an energy of adsorption by up to 0.01 eV (0.8%), a wider cell (where the site was the same) by 0.008 eV (0.5%), and more held layers by 0.01 eV (0.7%), where the percentages are of those energies' mean size. By rev-vdW-DF2's static energies this ending would take up more Si even at the film's Si-poor limit, so a lone fragment here binds to a face that would probably be partly covered. The film is taken to be this form of the crystal, though it may grow in another, or be amorphous.", "method": "Plane-wave PAW DFT in our DFT code. rev-vdW-DF2 made the structures and vibrations, from starts that learned potentials proposed, and r²SCAN+rVV10, optB88-vdW and RPBE are single points on those structures. optB88-vdW is close kin to rev-vdW-DF2, so their agreement shows little, and RPBE has no dispersion, so it binds large fragments too weakly. A star marks what is adsorbed. Each fragment is alone in its cell on a clean face, where a film that grows is crowded and rough. Energies are electronic, with no zero-point energy unless they say so. The slab is Ti24Si48, with its lowest 36 atoms held, in a cell of 1.11 nm² by 25 Å, with a dipole correction. Its k-mesh is 2×2 shifted for structures and 3×3 shifted for energies, which are extrapolated from a Gaussian smearing of 0.2 eV. Each energy had a search for lower electronic states. rev-vdW-DF2's also tested for a magnet, and the other methods have spin only where it found one. Wavenumbers are with the slab held still, so by the reduced mass the stretch of a bond to one of its atoms is too low, by up to about half where that atom is much the lighter. Reactants and products are each at their lowest found, and apart, from runs that aren't among those timed here. For a metal complex that any cycle doses, a whole silane, H2, O2, O3 and N2O, that is only among the forms in which it lands from the gas. Free molecules and solids were relaxed in rev-vdW-DF2 too, in cells and meshes of their own, and each method has one cutoff for them and the slab. Atoms count as bonded within 1.22 times the sum of their covalent radii plus 0.1 Å, and hollows of different stacking aren't told apart.", "search": "The learned potential PET-MAD began 36 scans and 80 guesses with the bonds half made, and refined the lowest. Another learned potential climbed from 32 copies of the lowest tops. DFT tried 2 of the lowest paths, and a lower one may exist. Moves between sites and conformers are taken to be faster than the step. One calculator jumped between all these structures, which is the likely cause of any warning on its trajectory's energy.", "known_errors": ["Against 15 barriers of small molecules on Ru, Rh, Ir and NiAl, derived from measurements (three are those of functionals that match molecular beams, one of them RPBE), the mean absolute error was 0.41 eV (46% of the mean size) in rev-vdW-DF2, 0.50 (55%) in r²SCAN+rVV10, 0.35 (39%) in optB88-vdW and 0.16 (18%) in RPBE. On average rev-vdW-DF2 put the 7 from the gas 0.56 eV (77%) too low, the 5 splittings on the surface 0.29 eV (31%) too low and the 3 recombinations 0.28 eV (22%) too high. In rev-vdW-DF2, 29 differences between them of over 0.2 eV (0.87 on average) were 58% off, and 86% had the right sign. So rev-vdW-DF2 missed our pass mark (0.2 eV and 25%, with differences under 50% off and 85% right in sign). RPBE met it. Trends between faces are barely tested. No measured case had a halogen, a precursor or a large ligand, or was on Mo or a silicide.", "A random 162 steps were searched again on PET-MAD alone, about three times as hard and from another seed. In rev-vdW-DF2 its top was over 0.1 eV lower (about 14% of a typical barrier) in 24, and that much higher in 11. Only 10 of the lower ones were converged saddles that lead to the products, and those were at most 0.5 eV lower.", "As a test of the program alone, VASP made r²SCAN+rVV10 single points on the same structures for 1099 steps of smaller fragments without spin. Its barriers differed from our DFT code's by a mean 0.004 eV (0.6% of their mean size), and by at most 0.03."], "outcome": "On the lowest proposed path DFT couldn't converge this step's saddle, so the barrier is only an estimate, which may be too high or too low. The top is no stationary point: DFT relaxed it with its reacting coordinates held where PET-MAD's path was highest, and with springs on any other bond within the adsorbate that was about to part. ", "reaction_energy_eV": {"rev-vdW-DF2": -2.08, "r²SCAN+rVV10": -1.89, "optB88-vdW": -2.03, "RPBE": -1.89, "range": "0.19 eV, 10% of their mean size (0.19 eV without RPBE)", "signs": "agree"}, "in_rev-vdW-DF2": {"apart": {"SiCl3F*": "Cl to 1 Ti (×2)", "SiCl3*": "Cl to 1 Ti (×2); Si to 1 Si and 2 Ti", "F*": "F to 1 Ti"}, "at_the_top": {"bonds_to_the_slab_Å": {"Cl3–Ti(s)": [2.71], "Cl5–Ti(s)": [2.83]}, "own_bonds_Å": {"F1–Si2": 1.61, "Si2–Cl3": 2.07, "Si2–Cl4": 2.02, "Si2–Cl5": 2.07}, "bader_charge_e": -0.12, "bader_charges_e": {"F1": -0.85, "Si2": 2.94, "Cl3": -0.75, "Cl4": -0.7, "Cl5": -0.75}, "work_function_eV": {"clean": 4.38, "with_it": 3.82}, "d_band_centre_of_the_bonded_atoms_when_clean_eV": 0.95, "largest_move_of_a_slab_atom_Å": 0.11, "wavenumbers_cm-1": "24 33 50 61 75 82 151 173 205 244 259 376 536 590 823", "structure_Å": "F1 0.00 0.00 2.67; Si2 1.11 -1.04 3.22; Cl3 0.64 -2.96 2.59; Cl4 1.02 -1.01 5.24; Cl5 3.04 -0.52 2.68; Ti(s) 0.18 -3.42 -0.03; Ti(s) 3.78 -0.19 -0.03"}}, "notes": ["SiCl3F* is taken as it lands from the gas, with no full bond from its Si to the slab. A form with one may be much lower, and may be the one in which it lands on another face.", "Past the top further bonds part, to give SiCl* + 2 Cl* + F*, so the path doesn't end at the equation's products, and any backward rate follows only from detailed balance.", "In RPBE the reactant lies above the free molecule at this structure, so that method's rates here mean little."], "run_times": ["a search for a fragment's poses with the learned potential PET-MAD (77 atoms): 510 s on 16 vCPUs (Intel Xeon).", "a search for a step's saddles with the learned potential PET-MAD (77 atoms): 2,422 s on 16 vCPUs (Intel Xeon).", "rev-vdW-DF2 search for a saddle and its ends in our DFT code, with the learned potential PET-MAD choosing the steps (77 atoms): 2,867 s on 16 vCPUs (Intel Xeon).", "rev-vdW-DF2 relaxation of a slab in our DFT code (72 atoms): 31 s on 16 vCPUs (AMD EPYC).", "rev-vdW-DF2 single point on a slab in our DFT code, with a search for lower electronic states, 3 runs (72 to 77 atoms): 14 to 344 s each on 16 vCPUs (AMD EPYC, Intel Xeon).", "r²SCAN+rVV10 single point on a slab in our DFT code, with a search for lower electronic states, 2 runs (72 to 77 atoms): 104 to 132 s each on 16 vCPUs (AMD EPYC).", "optB88-vdW single point on a slab in our DFT code, with a search for lower electronic states, 2 runs (72 to 77 atoms): 31 to 189 s each on 16 vCPUs (AMD EPYC, Intel Xeon).", "RPBE single point on a slab in our DFT code, with a search for lower electronic states, 2 runs (72 to 77 atoms): 39 to 40 s each on 16 vCPUs (Intel Xeon).", "searches for saddles and their ends with a learned potential, and not DFT (77 atoms): 23 s on one shared H100.", "rev-vdW-DF2 force constants of an adsorbate by finite differences in our DFT code (77 atoms): 288 s on 16 vCPUs (AMD EPYC)."]}